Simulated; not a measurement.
{"material": "amorphous Si₅₄Ca₄₆ oxynitride with 10% N", "family": "silicate glasses and oxynitrides", "design": {"base": "Si", "second": "Ca", "second_percent": 46, "third": null, "third_percent": 0, "fourth": null, "fourth_percent": 0, "nitrogen": 10}, "nominal_atomic_percent": {"Ca": 18.65, "N": 5.95, "O": 53.51, "Si": 21.89}, "method": "The learned potential PET-MAD-S 1.6 cooled 6 melts of about 101 atoms (starting temperature 3800 to 4100 K) at 83 to 91 K/ps, with its pressure corrected to DFT's, to 45% of their starting temperature, and then to 300 K in a few ps. r²SCAN+rVV10 then relaxed each glass's atoms and volume at 0 K. Springs kept the hot anions from pairing. So fast a quench leaves more disorder than a real glass has, and the composition may really crystallise or unmix. VASP then calculated the cells in r²SCAN+rVV10 at one k-point, without spin. A cell counts as relaxed if no force is over 0.15 eV/Å. A learned potential proposes how the ions follow a strain or a field, and directions in which it slides are pinned. That can leave one cell's modulus a fifth too high. The moduli are Voigt's averages, an upper bound. Neighbours are counted within 1.32 times the cation's usual distance to its three nearest anions, and their means are over the cations. The mean bond length averages each kind of bond's median. The formation energy is from the elements' crystals and molecules, whose runs had their own cutoff and k-meshes, with no correction. The electrons' responses are plain r²SCAN's. The spectrum is of independent electrons on a finer mesh, with the empty bands raised by HSE06's shift. Tauc's line is fitted where α is 30,000 to 200,000 per cm, and no gap is given where it ends well below the cells' lowest transitions. The index is at 633 nm, from ε∞ in a finite field, with that spectrum's dispersion.", "check_against_measurements": {"summary": "Against measurements on dense films and bulk glasses of oxides and oxynitrides, this method's mean error, and its root-mean-square error in a change, were: density 1% low and 5% (45 cases); Young's modulus 18% low and 21% (29 cases); index 1% high and 3% (34 cases); dielectric constant κ 3% low and 37% (76 cases); Tauc gap 13% low and 23% (31 cases, and 1 with no value). Over amorphous materials of all sorts, they were 1% high and 2% for 50 bond lengths, and 1% high and 13% for 53 coordination numbers. No formation energy or thermal conductivity was compared.", "properties": {"density": {"bar": "met", "least_change_taken_as_resolved": "12%"}, "Young's modulus": {"bar": "missed, with an error in a change of 21% (23% among films), against a bar of 11% and 64% for predicting no change", "least_change_taken_as_resolved": "26%"}, "refractive index": {"bar": "missed, with an error in a change of 4.1% among films, against a bar of 3.5% and 19% for predicting no change", "least_change_taken_as_resolved": "7%"}, "dielectric constant κ": {"bar": "missed, with an error in a change of 37% (45% among films), against a bar of 15% and 90% for predicting no change", "least_change_taken_as_resolved": "57%"}, "Tauc gap": {"bar": "missed, with an error in a change of 23%, against a bar of 9% and 39% for predicting no change", "least_change_taken_as_resolved": "26%"}, "mean bond length": {"bar": "missed, with an error in a change of 2.7% among films, against a bar of 2% and 22% for predicting no change", "least_change_taken_as_resolved": "4%"}, "mean coordination number": {"bar": "missed, with an error in a change of 13% (15% among films), against a bar of 10% and 69% for predicting no change", "least_change_taken_as_resolved": "17%"}}}, "density_g_per_cm3": {"mean": 2.855, "standard_error": 0.02, "cells": 6}, "youngs_modulus_gpa": {"mean": 76.715, "standard_error": 2.828, "cells": 6}, "refractive_index": {"mean": 1.687, "standard_error": 0.006, "cells": 4}, "static_dielectric_constant": {"mean": 9.007, "standard_error": 0.387, "cells": 4}, "tauc_gap_ev": {"mean": 5.688, "standard_error": 0.175, "cells": 4}, "mean_coordination": {"mean": 4.939, "standard_error": 0.067, "cells": 6}, "mean_bond_length_angstrom": {"mean": 2.068, "standard_error": 0.01, "cells": 6}, "formation_energy_ev_per_atom": {"mean": -2.996, "standard_error": 0.003, "cells": 6}, "reuss_lower_bound_on_youngs_modulus_gpa": 61.676, "neighbours": {"Ca": {"N": {"number": 0.522, "median_distance_angstrom": 2.511}, "O": {"number": 5.522, "median_distance_angstrom": 2.384}}, "N": {"Ca": {"number": 1.639, "median_distance_angstrom": 2.511}, "Si": {"number": 2.139, "median_distance_angstrom": 1.683}}, "O": {"Ca": {"number": 1.932, "median_distance_angstrom": 2.384}, "Si": {"number": 1.393, "median_distance_angstrom": 1.639}}, "Si": {"N": {"number": 0.583, "median_distance_angstrom": 1.683}, "O": {"number": 3.409, "median_distance_angstrom": 1.639}}}, "spectrum": {"note": "Near and below the gap it includes the defect states that so fast a quench leaves.", "photon_energy_ev": [4.7, 5.2, 5.7, 6.2, 6.7, 7.2, 7.7, 8.2, 8.7], "epsilon_2": [0.002, 0.016, 0.054, 0.127, 0.309, 0.573, 1.049, 1.529, 2.04]}, "notes_on_the_results": {"remarks": ["HSE06's highest filled and lowest empty levels at Γ, which may be a defect's, lie 4.80, 4.97, 4.60, 5.08 eV apart in the cells. It puts the six levels on each side of the gap 1.07 eV further apart, on average, than r²SCAN does.", "Tauc's line is fitted to the cells' mean r²SCAN spectrum of independent electrons, raised by that much, where α is 30,000 to 200,000 cm⁻¹. α first reaches 10,000 cm⁻¹ at 5.80 eV and 100,000 cm⁻¹ at 7.20 eV.", "The cells' own indices are 1.678, 1.688, 1.681, 1.702, and those cells' mean density is 2.861 g/cm³."]}, "run_times": ["melt and quench on the learned potential PET-MAD-S 1.6 (with VASP's single points, to correct its pressure), 6 runs (99 to 101 atoms): 6,781 to 9,220 s each on 4 vCPUs (AMD EPYC).", "r²SCAN+rVV10 relaxation in VASP, 6 runs (99 to 101 atoms): 389 to 1,081 s each on 16 vCPUs (AMD EPYC, Intel Xeon).", "r²SCAN response to a field in VASP, 4 runs (99 to 101 atoms): 1,285 to 5,100 s each on 16 vCPUs (AMD EPYC).", "r²SCAN+rVV10 force constants in VASP, 4 runs (99 to 101 atoms): 504 to 908 s each on 16 vCPUs (AMD EPYC).", "r²SCAN+rVV10 elastic constants in VASP, 6 runs (99 to 101 atoms): 791 to 1,356 s each on 16 vCPUs (AMD EPYC).", "HSE06 levels in VASP, 4 runs (99 to 101 atoms): 177 to 248 s each on 16 vCPUs (AMD EPYC).", "r²SCAN optical spectrum in VASP, 4 runs (99 to 101 atoms): 659 to 1,533 s each on 16 vCPUs (AMD EPYC)."]}